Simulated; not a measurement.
{"fragment": "HCO", "formula": "CHO", "covered_by": "Me-amd*, 4 in the cell, or 2.4 a nm²", "abbreviations": {"Me-amd": "N,N'-dimethylacetamidinate, C4H9N2"}, "face": "Ru(10-15)", "about": "Part of a network of reactions for the thermal atomic layer deposition of Ru on itself. The slab was cut from the crystal at rev-vdW-DF2's lattice (a = 2.711, c = 4.276 Å), and is 7.2 Å thick, with its lowest 50% of atoms held. It has narrow (0001) terraces, between steps of both close-packed sorts. In rev-vdW-DF2's tests of this slab with Cl, CO and an adatom, a finer k-mesh than the energies' moved an energy of adsorption by up to 0.01 eV (0.6%), a wider cell (where the site was the same) by 0.01 eV (0.6%), and more held layers by 0.13 eV (7.0%), where the percentages are of those energies' mean size.", "method": "Plane-wave PAW DFT in our DFT code. rev-vdW-DF2 made the structures and vibrations, from starts that learned potentials proposed, and r²SCAN+rVV10, optB88-vdW and RPBE are single points on those structures. optB88-vdW is close kin to rev-vdW-DF2, so their agreement shows little. RPBE has no dispersion, so it binds large fragments too weakly, to the slab and to each other. A star marks what is adsorbed. Energies are electronic, with no zero-point energy unless they say so. PET-MAD ran with D3 dispersion. The slab is Ru100, with its lowest 50 atoms held, in a cell of 1.69 nm² by 25 Å, with a dipole correction. Its k-mesh is 2×2 shifted for structures and 2×2 shifted for energies, which are extrapolated from a Gaussian smearing of 0.2 eV. Each energy had a search for lower electronic states. rev-vdW-DF2's also tested for a magnet, and the other methods have spin only where it found one. In a bond or a structure the slab's atoms are marked (s) and the layer's (l), and z is from the slab's highest atom under the layer alone. Atoms count as bonded within 1.22 times the sum of their covalent radii plus 0.1 Å, and hollows of different stacking aren't told apart. Wavenumbers are with the slab held still, so by the reduced mass the stretch of a bond to one of its atoms is too low, by up to about half where that atom is much the lighter. The layer is held still too, so the stretch of a heavy atom's bond to one of its light atoms can be several times too low. The layer's copies are spectators, and whatever the equation names is added to them. Every structure has that same count, which stay whole on the slab but are arranged anew, and its energy is taken against the layer alone, as its own search arranged it, which needn't be the lowest way. What is added can squeeze the spectators into the rest of a small cell, which can cost more than on a wide face at this coverage. Only a metal atom that is added, bare or in a complex, may bond to spectators, and not if one of its ligands is their like. Any other bond to one counts as another species, and so as another step. Whether such a layer would form, or last at a process's temperature, isn't tested here.", "the_layer_alone_in_rev-vdW-DF2": {"copies_by_their_bonds": {"N to 1 Ru (×2)": 4}}, "known_errors": ["Against 9 binding energies of H, O and small molecules on Ru, Rh and Ir, derived from measurements, the mean absolute error was 0.33 eV (29% of the mean size) in rev-vdW-DF2, 0.49 (43%) in r²SCAN+rVV10, 0.33 (29%) in optB88-vdW and 0.29 (25%) in RPBE. In rev-vdW-DF2, all of them were too strong. RPBE's error is mostly that of NH₃ and two alkanes, which it binds too weakly or not at all. In rev-vdW-DF2, 7 differences between them of over 0.2 eV (0.61 on average) were 25% off, and 100% had the right sign. So rev-vdW-DF2 missed our pass mark (0.2 eV and 25%, with differences under 50% off and 85% right in sign). Trends between faces are barely tested. No measured case had a halogen, a precursor or a large ligand, or was on Mo or a compound.", "That check is of clean faces. Among spectators only two values were checked, water's binding among O on Ru and CO's barrier to burning among O on Rh (with 0.44 of a layer, against the measured 0.5), and the mean absolute error was 0.18 eV (20% of the mean size) in rev-vdW-DF2, 0.33 (37%) in r²SCAN+rVV10, 0.18 (21%) in optB88-vdW and 0.27 (30%) in RPBE. These are too few for a pass.", "A lower arrangement may exist. A fragment that is no step's reactant has seldom had such a start.", "Of 161 random states and tops on covered faces, a search twice as long from another seed found one lower by over 0.1 eV for 29 (18%), by 1.12 eV at most, and only a higher one for 25. It found one for 1 of the 2 that had none.", "In 14 random cases with no spin in the narrower cells, VASP's r²SCAN+rVV10 gave the saddles' heights over their two ends within 0.008 eV of this program's on average (1.0% of their mean size), and 0.04 eV at worst."], "search": "The learned potential PET-MAD relaxed 66 starts, and then 32 changes to the lowest. Some were set aside, as it broke up (5 starts). Another learned potential relaxed the lowest again. DFT relaxed 4 of the proposed structures.", "reaction": "CH4(g) + H2O(g) → HCO* + 2.5 H2(g)", "its_energy_eV": {"covered": {"rev-vdW-DF2": 0.83, "r²SCAN+rVV10": 0.81, "optB88-vdW": 0.93, "RPBE": 2.23, "range": "1.42 eV, 118% of their mean size (0.12 eV without RPBE)", "signs": "agree"}, "clean": {"rev-vdW-DF2": 0.64, "r²SCAN+rVV10": 0.65, "optB88-vdW": 0.71, "RPBE": 1.53}}, "rise_from_the_clean_face_eV": {"rev-vdW-DF2": 0.19, "r²SCAN+rVV10": 0.16, "optB88-vdW": 0.22, "RPBE": 0.7, "range": "0.54 eV, 170% of their mean size (0.06 eV without RPBE)", "signs": "agree"}, "in_rev-vdW-DF2": {"bonded": "C to 3 Ru; H to 1 Ru; O to 2 Ru", "bonded_on_the_clean_face": "C to 3 Ru; H to 1 Ru; O to 2 Ru", "bonds_to_the_slab_Å": {"C1–Ru(s)": [2.08, 2.08, 2.22], "H2–Ru(s)": [1.84], "O3–Ru(s)": [2.2, 2.21]}, "own_bonds_Å": {"C1–H2": 1.23, "C1–O3": 1.37}, "bader_charge_e": -0.88, "bader_charges_e": {"C1": 0.17, "H2": -0.03, "O3": -1.02}, "work_function_eV": {"the_layer_alone": 2.95, "with_it": 2.9}, "wavenumbers_cm-1": "244 256 339 369 498 562 963 1394 1812", "to_the_nearest_spectators_Å": ["O3–H(l) 2.79", "O3–H(l) 2.82", "H2–N(l) 3.09"], "structure_Å": "C1 0.00 0.00 -0.01; H2 -0.89 -0.45 0.70; O3 0.91 0.51 0.88; Ru(s) 0.80 -1.15 -1.54; Ru(s) -0.53 1.31 -1.54; Ru(s) -1.83 -0.98 -0.79; Ru(s) 2.78 0.00 -0.18; Ru(s) 1.53 2.33 -0.19; H(l) 1.72 -1.78 2.26; H(l) 0.33 2.96 2.15; N(l) -2.66 -2.65 1.98"}, "notes": ["Some of the clean face's values are from a cell of another width."], "doubts": ["Some of these results are doubtful; see the notes after them."], "notes_on_the_results": {"doubts": ["In rev-vdW-DF2 1 of 4 starts of HCO* didn't stay as they were. The lowest of those became CO* + H*, 0.44 eV below the given state, which may be short-lived."]}, "run_times": ["a search for a fragment's layers with the learned potential PET-MAD (220 atoms): 7,335 s on 16 vCPUs (AMD EPYC).", "anneals by molecular dynamics, and relaxations with a learned potential, and not DFT (160 atoms): 135 s on one shared H100.", "relaxations with a learned potential, and not DFT, 2 runs (160 to 163 atoms): 3 s each on one shared H100.", "rev-vdW-DF2 relaxation of a slab in our DFT code, 8 runs (160 to 163 atoms): 499 to 1,573 s each on 16 vCPUs (AMD EPYC, Intel Xeon).", "rev-vdW-DF2 single point on a slab in our DFT code, with a search for lower electronic states, 3 runs (160 to 163 atoms): 194 to 1,642 s each on 16 vCPUs (AMD EPYC, Intel Xeon).", "a search for a fragment's poses with the learned potential PET-MAD (103 atoms): 202 s on 16 vCPUs (AMD EPYC).", "a search for a fragment's poses among spectators with the learned potential PET-MAD (163 atoms): 890 s on 16 vCPUs (Intel Xeon).", "r²SCAN+rVV10 single point on a slab in our DFT code, with a search for lower electronic states, 2 runs (160 to 163 atoms): 316 to 858 s each on 16 vCPUs (AMD EPYC, Intel Xeon).", "optB88-vdW single point on a slab in our DFT code, with a search for lower electronic states, 2 runs (160 to 163 atoms): 80 to 159 s each on 16 vCPUs (AMD EPYC, Intel Xeon).", "RPBE single point on a slab in our DFT code, with a search for lower electronic states, 2 runs (160 to 163 atoms): 51 to 80 s each on 16 vCPUs (AMD EPYC).", "rev-vdW-DF2 force constants of an adsorbate by finite differences in our DFT code (163 atoms): 705 s on 16 vCPUs (AMD EPYC)."]}